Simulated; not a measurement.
{"formula": "ZnRhF6", "space_group": "R-3", "property": "Raman spectrum", "method": {"name": "harmonic modes at Γ, from force constants by displacements in r²SCAN", "program": "The DFT code, with our own scripts for the modes and their symmetries", "known_error": "In our tests on 11 magnets with a gap, ten of them with a U, half of 62 measured Raman lines were met within 1.2%, and nine in ten within 3.8%."}, "notes": ["Only a few kinds of bond are examined in naming a mode's motion, so it may also stretch others.", "Scattering by magnons is left out.", "The remaining notes are on the crystal's structure and ground state.", "r²SCAN can choose the wrong magnetic order, or give one to a crystal that really has none."], "caution": "The crystal's structure or ground state is in some doubt; see the notes after the results.", "structure": {"cell": {"a": 4.978, "c": 13.664}, "sites": [["Zn", "3a", 0, 0, 0], ["Rh", "3b", 0, 0, 0.5], ["F", "18f", 0.0118, 0.3628, 0.2486]], "relaxed_in": "r²SCAN", "starting_structure": "a calculated one from the Materials Project"}, "values": {"lines_allowed_by_symmetry": 6, "strongest_line_cm-1": null, "strongest_line_percent_of_area": null, "strongest_line_efficiency_1e-9_per_cm_per_sr": null, "total_efficiency_1e-9_per_cm_per_sr": null, "lines": [{"frequency_cm-1": 137, "symmetry": "Eg", "kinetic_energy_and_motion": "F 100%"}, {"frequency_cm-1": 227, "symmetry": "Ag", "kinetic_energy_and_motion": "F 100%"}, {"frequency_cm-1": 248, "symmetry": "Eg", "kinetic_energy_and_motion": "F 100%; stretches Zn–F"}, {"frequency_cm-1": 254, "symmetry": "Ag", "kinetic_energy_and_motion": "F 100%"}, {"frequency_cm-1": 353, "symmetry": "Eg", "kinetic_energy_and_motion": "F 100%; stretches Rh–F"}, {"frequency_cm-1": 612, "symmetry": "Ag", "kinetic_energy_and_motion": "F 100%; stretches Rh–F and Zn–F"}], "optical_modes_by_where_symmetry_allows_them": {"Raman": "3Ag + 3Eg", "infrared": "4Au + 4Eu"}}, "ground_state": {"method": "r²SCAN", "program": "dft", "energy_above_hull_meV_per_atom": 0, "magnetic_order": "ferromagnetic", "kind_of_order_is_decided_in_this_method": false}, "notes_on_the_results": {"notes": ["The lines' areas aren't calculated. The DFT code gives a magnet's only in a GGA, and in PBEsol without a U this one has no gap, or almost none.", "A separate calculation of its harmonic spectrum, by frozen waves, found no imaginary mode at its own wavevectors.", "The remaining notes are on the crystal's structure and ground state.", "The magnetic order is undecided, since the lowest states are too close to rank with confidence.", "The gap depends on the order: in r²SCAN and on the same k-points, another state, with opposed spins and no net moment, has a gap that is 0.06 eV wider.", "Without a U, the gap in r²SCAN of a compound with moments on an open d shell can be several times too narrow.", "The ground state leaves out spin–orbit coupling, which is strong on Rh, and can change or remove the moments, and with them the order and any gap."]}, "run_times": {"this_property": ["r²SCAN finite-difference Γ-point phonons with their ground state (8 atoms, 432 k-points, spin-polarised): 2.0 min on 16 vCPUs (AMD EPYC).", "PBEsol single point (8 atoms, 98 k-points, spin-polarised): 6 s on 4 vCPUs (AMD EPYC).", "Together these used 33 vCPU-minutes."]}}